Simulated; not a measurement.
{"formula": "VPd9Sb2", "space_group": "P4/mmm", "property": "Mössbauer parameters", "of": {"nucleus": "121Sb"}, "method": {"name": "r²SCAN", "program": "dft", "known_error": "In our tests its isomer shifts missed 16 measured ones by 0.5 mm/s on average, and its quadrupole couplings missed 83 measured ones of various elements, three of them Sb's, by 10% in the median."}, "notes": ["The parameters are for atoms at rest. Velocities are for the γ ray of 37.13 keV. The coupling is eQVzz, for the ground level's tabulated quadrupole moment Q of −543 mb (Stone, IAEA, INDC(NDS)-0833, 2021).", "The hyperfine field rests on the calculated magnetic order, leaves out its orbital and dipolar parts, and isn't given as a value. At Sb in Pd₂MnSb it was 15% too large (Phys. Rev. C 13, OSTI 7362589).", "The isomer shift is against InSb, from the density at the nucleus by a straight line that is fitted to the measured shifts of 16 sites. In our tests that line put InSb itself at +0.47 mm/s, and not at zero. How well it ranks similar crystals hasn't been tested.", "Spin–orbit coupling is left out, which can move the gradients at and beside Sb. In our tests it moved some heavy elements' by next to nothing, and Bi's in Bi₂Se₃ by over half.", "The gradients are those of the magnetic state, whose order, uneven filling of the orbitals or slight distortion can give a site a gradient or an asymmetry that the structure's symmetry forbids.", "The remaining notes are on the crystal's structure and ground state.", "r²SCAN can give a metal moments that are too large, or that the real one lacks, and can choose the wrong order."], "structure": {"cell": {"a": 3.977, "c": 11.907}, "sites": [["V", "1a", 0, 0, 0], ["Pd", "1c", 0.5, 0.5, 0], ["Pd", "2e", 0, 0.5, 0.5], ["Pd", "2h", 0.5, 0.5, 0.3309], ["Pd", "4i", 0, 0.5, 0.1586], ["Sb", "2g", 0, 0, 0.328]], "relaxed_in": "r²SCAN", "starting_structure": "a calculated one from the Alexandria database"}, "values": {"sites": {"Sb": {"isomer_shift_mm_per_s": 0.6, "quadrupole_coupling_mm_per_s": -0.64, "Vzz_1e21_V_per_m2": 1.47, "asymmetry": 0, "Vzz_axis": "along c", "contact_hyperfine_field_T": null}}}, "ground_state": {"method": "r²SCAN", "program": "dft", "energy_above_hull_meV_per_atom": 44, "magnetic_order": "antiferromagnetic"}, "notes_on_the_results": {"notes": ["At Sb the calculation gives a contact hyperfine field of size 22.3 T.", "By Löwdin's projections, Sb's valence shell holds 1.62 s and 3.16 p electrons, of which the p orbital along the axis of Vzz holds 1.05 electrons, and the two across it 1.05 each on average. These counts move charge from anions to cations, so they compare only between sites with like neighbours, and to about 0.03 electron. In our tests an imbalance of under 0.2 electron followed the gradient poorly. In a few test crystals an s electron was worth about −19 mm/s of shift, and a p electron +1."]}, "run_times": {"this_property": ["r²SCAN single point with electric field gradients, 2 runs (24 atoms, spin-polarised): 88 s (243 k-points) and 2.2 min (512 k-points) on 16 vCPUs (Intel Xeon).", "r²SCAN single point (24 atoms, 243 k-points, spin-polarised): 65 s on 16 vCPUs (AMD EPYC).", "Together these used 77 vCPU-minutes."]}}